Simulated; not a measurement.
{"formula": "Al4B6O15", "space_group": "R3", "property": "spontaneous polarisation and its reversal", "method": {"name": "r²SCAN, by the Berry phase along a path from a relaxed non-polar structure, at 0 K", "program": "The DFT code, with our own scripts for that structure, the path, the branch and the barrier", "known_error": "The error of these figures isn't known, since our tests against measurement counted no such run."}, "notes": ["Of two far references that were found, DFT was given only the one that a learned potential, PET-OMat, chose after relaxing each itself. No value here is the potential's.", "The search can miss a real ferroelectric, as in our tests it did NaNO₂, which reverses by turning its groups.", "The remaining notes are on the crystal's structure and ground state.", "The gap in r²SCAN is typically 20 to 30% too narrow, by our tests."], "caution": "Some of these results are doubtful; see the notes after them.", "structure": {"cell": {"a": 11.44, "c": 6.48}, "sites": [["Al", "3a", 0, 0, 0], ["Al", "9b", 0.0243, 0.7675, 0.0578], ["B", "9b", 0.185, 0.0422, 0.3136], ["B", "9b", 0.1968, 0.1356, 0.6579], ["O", "9b", 0.0578, 0.155, 0.1805], ["O", "9b", 0.0702, 0.6844, 0.2594], ["O", "9b", 0.1549, 0.1176, 0.8594], ["O", "9b", 0.1622, 0.0274, 0.5254], ["O", "9b", 0.1748, 0.7979, 0.8999]], "relaxed_in": "r²SCAN", "starting_structure": "a calculated one from the Materials Project"}, "values": {"spontaneous_polarisation_μC_per_cm2": null, "switching_barrier_upper_bound_meV_per_atom": null, "polar_well_depth_upper_bound_meV_per_atom": null, "ideal_switching_field_upper_bound_MV_per_cm": null}, "ground_state": {"method": "r²SCAN", "program": "dft", "energy_above_hull_meV_per_atom": 0, "magnetic_order": "none"}, "notes_on_the_results": {"notes": ["This run failed a check, so its figures are only in these notes, as calculated, and aren't given as values. The route that was found is so long and so high that it says little of the crystal's own polarisation.", "The polarisation came out as 46.4 μC/cm², along −c. The polarisation is the change from the reference, a non-polar structure halfway to the reversed crystal, on the one branch that the Berry phase follows over 11 points of a path from there to the crystal, which are interpolated and not relaxed. It is the charge that this route carries, and one that moves other atoms, or turns whole molecules, can give another size or the opposite sign.", "Relaxed with its symmetry held, the reference has space group R32, and came out 307 meV per atom above the crystal.", "With its own axes and origin, it has a = 13.133 Å and c = 6.187 Å, with Al at 3a (0, 0, 0), Al at 9d (0.7764, 0, 0), B at 18f (0.0788, 0.911, 0.383), O at 9e (0.1662, 0, 0.5), O at 9e (0.5741, 0, 0.5), O at 9e (0.8158, 0, 0.5) and O at 18f (0.0622, 0.9162, 0.1644).", "From the reference to the crystal, the crystal's sites move along the polarisation by Al1 +0.29, Al2 −0.08, B1 +0.74, B2 +0.03, O1 +0.19, O2 −0.31, O3 +0.14, O4 +0.13 and O5 −0.14 Å, measured from the mean of the O atoms. The largest shift in any direction is 1.57 Å, of B.", "Barrier to reversal: at most 1180 meV per atom, at 48% of the way from the crystal to the reference. The points between the two are interpolated and not relaxed, so the hump may be far smaller or absent on a better path, and another route could be easier. Without the hump, the barrier would be the reference's own height.", "Ideal switching field: at most 1186 MV/cm, from the path's steepest slope of the energy against the polarisation, with the whole crystal turning over at once. Real crystals switch at far lower fields, by moving the walls between domains, if they don't break down first.", "The path has a gap at every point that was calculated, and the reference's is 3.81 eV.", "The search found only far references, which take a large shear, or a shift of over 1.2 Å for some atom or 0.56 Å as a root mean square. A real crystal may well not switch by so long a route.", "A path with a barrier of over 300 meV per atom doesn't show that a field could reverse the crystal."]}, "run_times": {"this_property": ["The learned potential PET-OMat, screening of polarisation-switching paths (25 atoms, 2 paths): 20 s on 4 vCPUs (Intel Xeon).", "r²SCAN relaxation (25 atoms, 54 k-points, 15 steps): 26 s on 16 vCPUs (AMD EPYC).", "r²SCAN relaxation (25 atoms, 32 k-points, 2 steps): 14 s on 4 vCPUs (AMD EPYC).", "r²SCAN single point (25 atoms, 135 k-points): 26 s on 4 vCPUs (AMD EPYC).", "r²SCAN single point with band energies (25 atoms, 32 k-points, bands at 44 k-points): 10 s on 16 vCPUs (AMD EPYC).", "r²SCAN single point with band energies (25 atoms, 32 k-points, bands at 3 k-points): 19 s on 4 vCPUs (AMD EPYC).", "r²SCAN single point with Berry-phase polarisation, 11 runs (25 atoms, 4×4×4 k-mesh): 32 to 51 s each on 4 vCPUs (AMD EPYC), summing to 7.6 min.", "Together these used 45 vCPU-minutes."]}}